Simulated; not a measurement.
{"formula": "Li3SmSb2", "space_group": "P-3m1", "property": "point defect", "of": {"defect": "Sb vacancy"}, "method": {"name": "HSE06 supercell at one k-point, with the atoms held where r²SCAN left them after a search in PBEsol, and corrected for its size", "program": "VASP 6.6.1, with our DFT code for the band gap and the permittivities, and pydefect 0.10.1 for the correction", "known_error": "Seven anion vacancies' levels were 0.5 eV from measured ones on average; those tests had no host whose gap r²SCAN closes."}, "notes": ["Charges from +3 to +1 were calculated, in a supercell of 54 atoms whose images lie 10.7 Å apart. There, at one mean-value k-point, away from Γ, VASP relaxed six defect structures with PBEsol, and then, with r²SCAN, the best at each charge that the defect held. A relaxation stops, often at its first step in the second functional, once it is predicted to gain under 4 meV more in the first or 8 meV in the second, and that gain is counted. One that runs out of steps may have up to 50 meV left. The size correction (after Kumagai and Oba) uses a static permittivity of 26 to 29 by axis, from our DFT code's perturbation theory with r²SCAN. That functional gives this crystal next to no gap, so the permittivity is a rough one, from a coarse k-mesh that avoids the points of high symmetry, and with the response to a field in HSE06.", "The remaining notes are on the crystal's structure and ground state.", "Sm is calculated as trivalent, with its 4f electrons held in the core, so their moment and levels are left out. Its PAW file is pslibrary's, regenerated with an added f projector that was set by agreement with VASP.", "The ground state's values with spin–orbit coupling are our DFT code's without it, plus the changes that VASP finds in r²SCAN, since our DFT code can't add it with our PAW files that hold 4f electrons in the core."], "caution": "Some of these results are doubtful; see the notes after them.", "structure": {"cell": {"a": 4.567, "c": 7.279}, "sites": [["Li", "1a", 0, 0, 0], ["Li", "2d", "1/3", "2/3", 0.1463], ["Sm", "1b", 0, 0, 0.5], ["Sb", "2d", "1/3", "2/3", 0.7526]], "relaxed_in": "r²SCAN", "starting_structure": "a calculated one from the Materials Project"}, "values": {"stable_charges": [1, 0], "further_charges_may_be_stable": true, "transition_levels": [{"charges": "+1/0", "above_valence_band_eV": 0.07, "below_conduction_band_eV": 0.0, "kind": "shallow donor"}]}, "ground_state": {"method": "r²SCAN", "program": "our DFT code", "energy_above_hull_meV_per_atom": 0, "magnetic_order_without_4f_moments": "none"}, "notes_on_the_results": {"notes": ["VASP then ran HSE06 on two of the defect's structures and on the perfect cell, with the atoms held. Those are the states that were stable in r²SCAN or might become so, and the hybrid hasn't tested any other charge. The valence-band top is the perfect cell's highest level, moved by r²SCAN's step from its k-point to the true top, and the gap of 0.1 eV is HSE06's by our DFT code. Spin–orbit coupling is left out, and may narrow that gap by up to a few tenths of an eV. The 4f electrons of Sm are held in the core, so any band edge, level or trapping that they would bring is left out.", "As the Fermi level rises through the gap, the defect's charge goes from +1 to 0. (+1/0) is shallow: no supercell had that charge, and a hydrogen-like model with a calculated band mass of 0.29 free-electron masses binds it by under 0.01 eV. No negative state was found to be stable in the gap.", "Counting from the valence-band top, the study from r²SCAN's energies, in the same gap, has (+1/0) shallow, under 0.01 eV from the conduction-band bottom by a hydrogen-like model.", "At a charge of +1, its 7 nearest Li (at first 2.74 to 3.19 Å away) move by up to 0.2 Å outwards and 0.2 Å inwards, and its 3 nearest Sm (at first 3.21 Å away) move about 0.15 Å outwards.", "No run was made at a charge of 0, so a deeper state there isn't ruled out. No run was made at a negative charge, since the search stops where PBEsol shows no level of the defect's own for more electrons, so such a state isn't ruled out.", "With so narrow a gap in r²SCAN the bands are far from parabolic, so the band mass is rough, and so is a shallow level's depth.", "A shallow level's depth isn't the hybrid's own, since the model takes its mass and permittivity from the study in r²SCAN. The level (+1/0) lies so near the valence-band top that the charge +1 may not be stable.", "In r²SCAN the crystal's bands meet or nearly do, so its step to the valence-band top is rough.", "The remaining notes are on the crystal's structure and ground state.", "The ground state's bands, in r²SCAN, touch or overlap only slightly, and that functional can close a real gap."]}, "run_times": {"this_property": ["Our DFT code, r²SCAN single point, 2 runs (6 atoms): 6 s (100 k-points) and 9 s (320 k-points) on 4 vCPUs (Intel Xeon).", "Our DFT code, HSE06 single point (6 atoms, 144 k-points): 17 s on 16 vCPUs (AMD EPYC).", "Our DFT code, r²SCAN single point with band energies (6 atoms, 196 k-points, bands at 4 k-points): 7 s on 4 vCPUs (Intel Xeon).", "Our DFT code, r²SCAN DFPT permittivity and Born charges with their ground state, stopped by an error (6 atoms, 75 k-points): 41 s on 16 vCPUs (Intel Xeon).", "Our DFT code, HSE06 DFPT permittivity and Born charges with their ground state (6 atoms, 75 k-points): 8.2 min on 16 vCPUs (AMD EPYC).", "Our DFT code, r²SCAN DFPT Γ-point phonons with their ground state (6 atoms, 75 k-points): 5.8 min on 4 vCPUs (Intel Xeon).", "pydefect, finite-size charge corrections, 11 runs: 2 to 5 s each on 4 vCPUs, summing to 27 s.", "Its runs, timed or not, include those on the perfect crystal, and the semilocal search for the defect's structures."]}}